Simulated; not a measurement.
{"formula": "GaAl14Si", "space_group": "Amm2", "property": "Bader charges", "method": {"name": "r²SCAN, with Bader's analysis of the density", "program": "our DFT code", "known_error": "In our tests on over 100 crystals, our DFT code's and VASP's mean charges of an element differed by 0.01 e in the median, and by about 0.3 e at most, in perchlorates, where our DFT code's match a calculation with all the electrons."}, "notes": ["Sites are numbered by element in the order of the structure's list, and are given only where an element's atoms differ by 0.05 e or more.", "A Bader charge is not an oxidation state: in a salt it's usually smaller, and in an alloy it also counts how the atoms share the space.", "Our own script averages the atoms' charges, and gives any maximum of the density on a bond between two like atoms of a non-metal or metalloid to those atoms.", "Electrons between the atoms, as in an electride, count as an atom's unless the density has a maximum there."], "structure": {"cell": {"a": 9.249, "b": 5.656, "c": 9.708}, "sites": [["Ga", "2a", 0, 0, 0], ["Al", "2b", 0.5, 0, 0.1668], ["Al", "2b", 0.5, 0, 0.6664], ["Al", "4c", 0.2472, 0, 0.3343], ["Al", "4c", 0.2509, 0, 0.8333], ["Al", "4d", 0, 0.2498, 0.751], ["Al", "4e", 0.5, 0.2506, 0.9167], ["Al", "8f", 0.2489, 0.2489, 0.5834], ["Si", "2a", 0, 0, 0.5037]], "relaxed_in": "r²SCAN", "starting_structure": "a calculated one from the Alexandria database"}, "values": {"mean_charges_e": {"Ga": -0.71, "Al": 0.15, "Si": -1.4}, "charges_of_unlike_sites_e": {"Al1": -0.03, "Al2": -0.02, "Al3": 0.2, "Al4": 0.13, "Al5": 0.31, "Al6": -0.01, "Al7": 0.22}, "mean_basin_volumes_Å3": {"Ga": 18.9, "Al": 15.2, "Si": 22.3}}, "ground_state": {"method": "r²SCAN", "program": "our DFT code", "energy_above_hull_meV_per_atom": 66, "magnetic_order": "none"}, "run_times": {"this_property": ["Our DFT code, r²SCAN single point with Bader charges (16 atoms, 864 k-points): 29 s on 16 vCPUs (Intel Xeon)."]}}